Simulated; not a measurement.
{"formula": "C8H16MnN8O6", "space_group": "P2_1/c", "property": "magnetic ground state among collinear orders", "method": {"name": "r²SCAN+rVV10", "program": "dft", "known_error": "On insulators without a U in our tests, it told rightly whether a magnet has a net moment or is an antiferromagnet in 124 of 135, missed measured ordered moments by 0.4 μB on average, and gave an order to 9 of 22 that really have none. Its competing phases and elements may have used any of our builds. Put on one zero, their energies agreed within 0.13 meV per atom in nine of ten, but about one magnetic run in fifty ended in another state."}, "notes": ["The moments are spins alone, and a site's is that within a sphere whose radius is about 0.4 of its atom's shortest bond.", "Without a U, the gap in r²SCAN+rVV10 of a compound with moments on an open d shell can be several times too narrow."], "caution": "Some of these results are doubtful; see the notes after them.", "values": {"magnetic_order": "ferromagnetic", "kind_of_order_is_decided_in_this_method": false, "net_moment_μB_per_formula_unit": 5.0, "magnetisation_T": 0.16, "site_moments_μB": {"Mn": 4.24}, "list_of_orders": [{"order": "spins opposed in all of the Mn–Mn pairs at 4.91 Å and none at 8.93 Å", "energy_meV_per_magnetic_atom": -0.1}, {"order": "spins opposed in all of the Mn–Mn pairs at 4.91 Å and half at 8.93 Å", "energy_meV_per_magnetic_atom": -0.1}, {"order": "spins opposed in all of the Mn–Mn pairs at 4.91 Å and all at 8.93 Å", "energy_meV_per_magnetic_atom": -0.1}, {"order": "parallel spins", "energy_meV_per_magnetic_atom": 0}]}, "structure": {"cell": {"a": 4.907, "b": 13.444, "c": 11.771, "beta": 108.7}, "sites": [["Mn", "2a", 0, 0, 0], ["C", "4e", 0.1964, 0.1219, 0.6177], ["C", "4e", 0.3492, 0.0595, 0.5573], ["C", "4e", 0.4258, 0.538, 0.096], ["C", "4e", 0.4251, 0.0967, 0.4606], ["O", "4e", 0.1324, 0.5591, 0.3515], ["O", "4e", 0.3086, 0.595, 0.6203], ["O", "4e", 0.3302, 0.1143, 0.0168], ["N", "4e", 0.0403, 0.6703, 0.7693], ["N", "4e", 0.0195, 0.2484, 0.6771], ["N", "4e", 0.068, 0.0897, 0.6955], ["N", "4e", 0.1671, 0.2208, 0.6051], ["H", "4e", 0.0588, 0.6269, 0.3233], ["H", "4e", 0.0943, 0.511, 0.2828], ["H", "4e", 0.2441, 0.6388, 0.6742], ["H", "4e", 0.279, 0.1799, 0.0455], ["H", "4e", 0.372, 0.5671, 0.1719], ["H", "4e", 0.3636, 0.1719, 0.4291], ["H", "4e", 0.4664, 0.6233, 0.5979], ["H", "4e", 0.5148, 0.0933, 0.0754]], "relaxed_in": "r²SCAN+rVV10", "starting_structure": "a measured one from the Crystallography Open Database"}, "ground_state": {"method": "r²SCAN+rVV10", "program": "dft", "energy_above_hull_meV_per_atom": 189}, "notes_on_the_results": {"notes": ["By their coarse meshes of k-points, the list's energies can be several meV off.", "The lowest orders that were compared lie within 1 meV per magnetic atom of each other, so in this method the crystal would order only below about 10 K, if at all, unless other pairs of spins couple more strongly.", "Its volume ends 5% smaller than in the measured structure from which it began. The calculation leaves out thermal and zero-point expansion.", "The magnetic order is undecided, since the lowest states are too close to rank with confidence. One of them has opposed spins and no net moment, and the values are for another.", "This is the lowest state found from six collinear starts. The list's distances and energies, per Mn, are from rougher runs with fewer k-points, on the structure relaxed from parallel spins. The differences below zero are too small for those runs to tell, and the lowest had no final run. The list leaves out further states, from 0.0 up."]}}